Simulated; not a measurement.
{"formula": "CaYMn2O6", "space_group": "Pmn2_1", "property": "magnetic moments under pressure", "method": {"name": "r²SCAN+U (U = 1.7 eV on Mn), from cells of slightly less and more volume with the shape and atoms relaxed, at 0 K", "program": "dft", "known_error": "In our tests of r²SCAN on three strongly magnetic metals, the net moment's fall with pressure was within 12% of the measured one in two of them, but three times too small in YFe₂, and in 29 crystals whose d ln m/d ln V was 1 or more, another meta-GGA found no magnetic order in half, and typically differed by a factor of two in the rest."}, "notes": ["The remaining notes are on the crystal's structure and ground state.", "r²SCAN+U can choose the wrong magnetic order, or give one to a crystal that really has none."], "caution": "The crystal's structure or ground state is in some doubt; see the notes after the results.", "structure": {"cell": {"a": 7.483, "b": 5.461, "c": 5.286}, "sites": [["Ca", "2a", 0, 0.1992, 0], ["Y", "2a", 0, 0.6886, 0.4742], ["Mn", "4b", 0.25, 0.2461, 0.4887], ["O", "2a", 0, 0.2774, 0.5703], ["O", "2a", 0, 0.7731, 0.8934], ["O", "4b", 0.2022, 0.9498, 0.29], ["O", "4b", 0.2061, 0.4604, 0.1986]], "relaxed_in": "r²SCAN+U (U = 1.7 eV on Mn)", "starting_structure": "a calculated one from the Materials Project"}, "values": {"log_moment_slope_with_log_volume": 0.46, "hydrostatic_bulk_modulus_GPa": 187}, "ground_state": {"method": "r²SCAN+U", "program": "dft", "energy_above_hull_meV_per_atom": 0, "magnetic_order": "ferromagnetic"}, "notes_on_the_results": {"notes": ["With 2% less and more volume (steps of 0.02 in ln V), and the shape and atoms relaxed, in the same magnetic order, the pressure changes by +3.92 and −3.56 GPa, which is a bulk modulus of 187 GPa. Each 1% of volume changes a by 0.31%, b by 0.37% and c by 0.32%.", "The integral of the spin density's size, which is 0.78 μB per atom, changes by −0.87% when squeezed and by +0.95% when stretched, so d ln m/d ln V is 0.46. The net moment doesn't change.", "The remaining notes are on the crystal's structure and ground state.", "The crystal's relaxation began in space group Pm with 20 atoms in the primitive cell, and ended within 0.03 Å of the higher symmetry of space group Pmn2_1.", "The crystal comes out as a metal with its U, which suits insulators: a U favours moments, and an order of charges or orbitals that would open a gap can be missed."]}, "run_times": {"this_property": ["r²SCAN+U relaxation in a fixed cell, 8 runs (20 atoms, 420 k-points, spin-polarised): from 40 s (2 steps) to 2.9 min (4 steps) on 16 vCPUs, summing to 14 min."]}}